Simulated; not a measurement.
{"formula": "Sr2Pt2Cd", "space_group": "Immm", "property": "surface energy and work function", "of": {"face": "(1 0 1)", "termination": "half a plane of Cd, with Sr at 0.82 Å beneath it as cut"}, "method": {"name": "r²SCAN on a slab", "program": "dft", "known_error": "In our r²SCAN tests, work functions were 0.2 eV too low on average and up to 0.7 (37 faces of 16 crystals), and five elements' mean surface energies within 21% of measurement; compounds' are untested."}, "notes": ["The surface stress is rough: in our test on one face of a metal, it went from 0.8 to 1.9 N/m with the mesh and the thickness.", "The cut leaves half of one plane on each side, and a face that ends in a whole plane can have very different values.", "The cut breaks 13.1 Sr–Cd (3.50 to 3.57 Å), 13.1 Sr–Pt (3.22 Å), 9.8 Sr–Sr (3.67 to 3.86 Å) and 6.6 Pt–Cd (2.80 Å) bonds per nm², for the two new faces together.", "The slab is bare and stoichiometric. A learned potential (PET-OMat) chose its cut and starting positions, from which r²SCAN relaxed it. A reconstruction may have been missed, and no other thickness was tried.", "The values leave out spin–orbit coupling."], "values": {"surface_energy_J_per_m2": 0.8, "work_function_eV": 2.73, "tensile_surface_stress_averaged_over_directions_N_per_m": 1.4, "outer_atoms_move_out_from_slab_middle_A": {"Cd": -0.15}}, "structure": {"cell": {"a": 4.552, "b": 5.966, "c": 9.168}, "sites": [["Sr", "4i", 0, 0, 0.2996], ["Pt", "4g", 0, 0.2726, 0], ["Cd", "2b", 0, 0.5, 0.5]], "relaxed_in": "r²SCAN", "starting_structure": "a measured one from the Crystallography Open Database", "slab": {"atoms": 40, "thickness_A": 16.3, "surface_cell": {"a": 5.97, "b": 10.24, "gamma": 90.0}}}, "ground_state": {"method": "r²SCAN", "program": "dft", "energy_above_hull_meV_per_atom": 1, "magnetic_order": "none"}, "notes_on_the_results": {"notes": ["Another cut of this face gives 0.83 J/m², as the mean of its two sides."]}, "run_times": {"this_property": ["The learned potential PET-OMat, first guess at the structure, which DFT may not use (5 atoms): 12 s on 4 vCPUs (AMD EPYC).", "The learned potential PET-OMat, screening and relaxations of candidate slabs, 3 runs (at most 112 atoms): from 33 s (1 face) to 1.8 min (12 faces) on 16 vCPUs, summing to 3.0 min.", "r²SCAN relaxation in a fixed cell (15 atoms, 56 k-points, cell with vacuum, 4 steps): 58 s on 4 vCPUs (Intel Xeon 6975P-C).", "r²SCAN relaxation in a fixed cell, 4 runs (cell with vacuum, 4 steps): from 34 s (20 atoms, 49 k-points) to 79 s (30 atoms, 35 k-points) on 16 vCPUs, summing to 3.6 min.", "r²SCAN single point, 4 runs: from 57 s (5 atoms, 1,600 k-points) to 1.7 min (5 atoms, 1,872 k-points) on 4 vCPUs (Intel Xeon), summing to 5.7 min.", "r²SCAN single point, 4 runs: from 16 s (10 atoms, 960 k-points) to 2.0 min (30 atoms, 70 k-points, cell with vacuum) on 16 vCPUs, summing to 3.5 min.", "r²SCAN single point, 2 runs: 4 s (10 atoms, 910 k-points) and 5 s (40 atoms, 60 k-points, cell with vacuum) on one H100 GPU.", "Together these used 3.2 vCPU-hours and 9 s of an H100.", "These runs were for 5 cuts of its faces together."]}}